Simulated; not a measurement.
{"formula": "TbYO2(O2)", "space_group": "Cm", "property": "refractive index and optical absorption", "method": {"name": "r²SCAN by independent particles, moved to HSE06's gap, without excitons, local fields, phonons or spin–orbit coupling", "program": "our DFT code", "known_error": "We have no test with 4f electrons held in the core, and in our tests on 54 other crystals with direct gaps over 1.2 eV, it missed the refractive index measured below the gap by 3% on average."}, "notes": ["Local fields, which are strong in a molecule or a molecular ion, would lower the index most along its bonds, and can halve the birefringence. The 4f electrons of Tb are held in the core, so every transition from or to them is missing, and the real crystal can absorb light below these onsets.", "Coordinates of k are in the reciprocal axes of the conventional cell.", "The remaining notes are on the crystal's structure and ground state.", "Tb is calculated as trivalent, with its 4f electrons held in the core, so their moment and levels are left out. Its PAW file is pslibrary's, regenerated with an added f projector that was set by agreement with VASP.", "Tb's filled 4f level can really lie above the anions' bands, and narrow the gap greatly.", "The gap in r²SCAN is usually too narrow, unless a real 4f level lies inside it."], "values": {"refractive_index_at_long_wavelengths": 1.92, "electronic_permittivity": 3.69, "refractive_index_at_589_nm": 1.95, "refractive_index_at_589_nm_by_polarisation": {"along b": 1.9, "at 40° from c": 1.9, "at 32° from a": 2.05}, "birefringence_at_long_wavelengths": 0.137, "birefringence_at_589_nm": 0.147, "abbe_number": 48, "onset_of_direct_absorption_at_1_per_μm_eV": 5.94, "onset_above_band_gap_eV": 0.27, "onset_of_direct_absorption_at_10_per_μm_eV": 6.02, "direct_absorption_at_589_nm_per_μm": 0, "efficiency_of_an_ideal_solar_cell_0.5_μm_thick_by_direct_absorption_percent": 0.0}, "structure": {"cell": {"a": 6.576, "b": 3.817, "c": 6.231, "beta": 97.64}, "sites": [["Tb", "2a", 0, 0, 0], ["Y", "2a", 0.3875, 0, 0.4597], ["O", "2a", 0.0448, 0, 0.375], ["O", "2a", 0.343, 0, 0.0867], ["O", "2a", 0.6086, 0, 0.7948], ["O", "2a", 0.7798, 0, 0.6623]], "relaxed_in": "r²SCAN", "starting_structure": "a calculated one from the Open Quantum Materials Database"}, "ground_state": {"method": "r²SCAN", "program": "our DFT code", "energy_above_hull_meV_per_atom": 1, "magnetic_order_without_4f_moments": "none"}, "notes_on_the_results": {"notes": ["Every transition is moved up by 1.25 eV, which makes the least direct gap 5.87 eV, as in HSE06. The band gap in HSE06 is 5.67 eV, and without phonons nothing is absorbed between the two.", "The transition across r²SCAN's least direct gap, at a point near k = (1, 0.28, −0.47), is weak: its Kane energy 2|p|²/m is 0.05 eV, as a mean over polarisations. The first transition at that point whose mean Kane energy is 1 eV or more lies 1.42 eV higher.", "The polarisations' onsets lie close together: their spread, from where one reaches 1 per μm to where all do, is 0.03 eV.", "Up to 13 eV, the mean ε₂, smoothed by 0.1 eV, has peaks of 0.92 at 6.1 eV, 5.3 at 9.5 eV and 10 at 11.8 eV.", "The onsets share the error of HSE06's gap. In our tests on crystals other than halides to which it gave 4 to 6 eV, HSE06 missed 14 measured band gaps by 0.4 eV on average, nearly always too narrow, and 28 edges of absorption by as much, either way."]}, "run_times": {"this_property": ["Our DFT code, HSE06 single point with band energies (6 atoms, 64 k-points, bands at 6 k-points): 18 s on 16 vCPUs (AMD EPYC).", "Our DFT code, r²SCAN single point with independent-particle optics (6 atoms, 240 k-points, 120-point k-mesh for the optics, 51 bands, k·p interpolation between the k-points): 31 s on 4 vCPUs (Intel Xeon).", "Our DFT code, r²SCAN single point with independent-particle optics (6 atoms, 240 k-points, 1 k-point for the optics, 22 empty bands): 17 s on 4 vCPUs (Intel Xeon).", "Together these used 8.0 vCPU-minutes."]}}